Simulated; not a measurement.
{"formula": "Ga4HCl6", "space_group": "Pmn2_1", "property": "electric field gradients and quadrupole couplings", "method": {"name": "r²SCAN+rVV10", "program": "dft", "known_error": "In our tests on 74 crystals, 83 quadrupole couplings of various elements lay typically 10% from the measured ones, and within 25% four times in five, though small ones can be far off."}, "notes": ["The gradients are for atoms at rest. Vzz is the tensor's principal value of largest size. A coupling is the size of eQVzz/h, for the isotope's tabulated quadrupole moment Q (Stone, IAEA, INDC(NDS)-0833, 2021). A site's number counts its element's sites in the structure's order.", "Our tests had no ²H.", "The remaining notes are on the crystal's structure and ground state.", "The gap of a halide in r²SCAN+rVV10 is typically 25 to 35% too narrow, by our tests."], "values": {"sites": {"Ga1": {"Vzz_1e21_V_per_m2": -11.1, "asymmetry": 0.08, "isotope": "69Ga", "quadrupole_coupling_size_MHz": 46.0, "highest_NQR_line_MHz": 23.0}, "Ga2": {"Vzz_1e21_V_per_m2": -10.3, "asymmetry": 0.24, "isotope": "69Ga", "quadrupole_coupling_size_MHz": 42.5, "highest_NQR_line_MHz": 21.5}, "Ga3": {"Vzz_1e21_V_per_m2": -1.03, "asymmetry": 0.74, "isotope": "69Ga", "quadrupole_coupling_size_MHz": 4.24, "highest_NQR_line_MHz": 2.31}, "Ga4": {"Vzz_1e21_V_per_m2": 1.58, "asymmetry": 0.75, "isotope": "69Ga", "quadrupole_coupling_size_MHz": 6.53, "highest_NQR_line_MHz": 3.56}, "Ga5": {"Vzz_1e21_V_per_m2": 1.49, "asymmetry": 0.54, "isotope": "69Ga", "quadrupole_coupling_size_MHz": 6.15, "highest_NQR_line_MHz": 3.22}, "Ga6": {"Vzz_1e21_V_per_m2": -12.6, "asymmetry": 0.14, "isotope": "69Ga", "quadrupole_coupling_size_MHz": 52.2, "highest_NQR_line_MHz": 26.2}, "H": {"Vzz_1e21_V_per_m2": 1.26, "asymmetry": 0.01, "isotope": "2H", "quadrupole_coupling_size_MHz": 0.087, "highest_NQR_line_MHz": 0.066}, "Cl1": {"Vzz_1e21_V_per_m2": 12.8, "asymmetry": 0.11, "Vzz_axis": "towards a neighbouring Ga", "isotope": "35Cl", "quadrupole_coupling_size_MHz": 25.4, "highest_NQR_line_MHz": 12.7}, "Cl2": {"Vzz_1e21_V_per_m2": 15.0, "asymmetry": 0.12, "Vzz_axis": "towards a neighbouring Ga", "isotope": "35Cl", "quadrupole_coupling_size_MHz": 29.6, "highest_NQR_line_MHz": 14.8}, "Cl3": {"Vzz_1e21_V_per_m2": 11.9, "asymmetry": 0.05, "Vzz_axis": "towards a neighbouring Ga", "isotope": "35Cl", "quadrupole_coupling_size_MHz": 23.6, "highest_NQR_line_MHz": 11.8}, "Cl4": {"Vzz_1e21_V_per_m2": 12.1, "asymmetry": 0.47, "Vzz_axis": "towards a neighbouring Ga", "isotope": "35Cl", "quadrupole_coupling_size_MHz": 23.9, "highest_NQR_line_MHz": 12.4}, "Cl5": {"Vzz_1e21_V_per_m2": 13.5, "asymmetry": 0.19, "Vzz_axis": "towards a neighbouring Ga", "isotope": "35Cl", "quadrupole_coupling_size_MHz": 26.6, "highest_NQR_line_MHz": 13.4}, "Cl6": {"Vzz_1e21_V_per_m2": 13.5, "asymmetry": 0.31, "Vzz_axis": "towards a neighbouring Ga", "isotope": "35Cl", "quadrupole_coupling_size_MHz": 26.7, "highest_NQR_line_MHz": 13.5}, "Cl7": {"Vzz_1e21_V_per_m2": 15.3, "asymmetry": 0.12, "Vzz_axis": "towards a neighbouring Ga", "isotope": "35Cl", "quadrupole_coupling_size_MHz": 30.2, "highest_NQR_line_MHz": 15.1}}}, "structure": {"cell": {"a": 14.084, "b": 9.263, "c": 7.969}, "sites": [["Ga", "2a", 0, 0.015, 0], ["Ga", "2a", 0, 0.074, 0.2929], ["Ga", "2a", 0, 0.4299, 0.032], ["Ga", "2a", 0, 0.75, 0.6188], ["Ga", "4b", 0.227, 0.1749, 0.6888], ["Ga", "4b", 0.2264, 0.4044, 0.3006], ["H", "4b", 0.2197, 0.3338, 0.4755], ["Cl", "2a", 0, 0.1813, 0.7973], ["Cl", "2a", 0, 0.2983, 0.3872], ["Cl", "4b", 0.1247, 0.9709, 0.4261], ["Cl", "4b", 0.124, 0.8778, 0.9172], ["Cl", "4b", 0.1288, 0.5118, 0.7375], ["Cl", "4b", 0.1361, 0.601, 0.2663], ["Cl", "4b", 0.1914, 0.2587, 0.0888]], "relaxed_in": "r²SCAN+rVV10", "starting_structure": "a calculated one from the Materials Project"}, "ground_state": {"method": "r²SCAN+rVV10", "program": "dft", "energy_above_hull_meV_per_atom": 35, "magnetic_order": "none"}, "notes_on_the_results": {"notes": ["By Löwdin's projections, Cl2's p orbital along the axis of Vzz holds 1.63 electrons, and the two across it 1.88 each on average; Cl6's p orbital along the axis of Vzz holds 1.64 electrons, and the two across it 1.86 each on average; Cl7's p orbital along the axis of Vzz holds 1.63 electrons, and the two across it 1.89 each on average. These counts move charge from anions to cations, so they compare only between sites with like neighbours, and to about 0.03 electron. In our tests such counts followed large changes of a gradient, but not always those of about 10%."]}, "run_times": {"this_property": ["r²SCAN+rVV10 single point with electric field gradients (44 atoms, 36 k-points): 41 s on 16 vCPUs (AMD EPYC).", "r²SCAN+rVV10 single point (44 atoms, 36 k-points): 70 s on 16 vCPUs (AMD EPYC).", "Together these used 30 vCPU-minutes."]}}